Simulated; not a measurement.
{"formula": "LaFeO3", "space_group": "R-3c", "property": "orbital make-up of the electronic states", "method": {"name": "r²SCAN+U (U = 2.5 eV on Fe), with Löwdin's projections of the states", "program": "our DFT code", "known_error": "In our tests on eleven compounds of Cr to Ni, VASP's U, which acts on other orbitals than our DFT code's, gave the d states 1 to 9 points more of the valence edge, in one made the lowest empty state another band's, and moved the d states' centre up by up to 0.4 eV and the anion's p down by up to 0.6 in the five where those were compared, while another choice of orbitals often changes a share by 10 to 60% of itself."}, "notes": ["Our DFT code projects the states on free atoms' orbitals, made orthogonal by Löwdin's method, and our own script averages over energy, so counts and shares are approximate.", "A shell's centre is the mean energy of the middle 80% of its filled states, over all its element's atoms, and its marks are the means around their 10% and 90% points. Its count includes its share of the bonds, so a formally empty shell has one too.", "What a shell has below the lowest energy that is counted, as in the 2s bands of N, O and F, is left out, so its count can be short.", "Energies are from the valence-band top, and states are counted down to −12 eV. A shell may have gaps between its marks, so its centre is a mean and needn't be a level. Weight in a distant band can pull a mark far out, and the centre too.", "The U lowers the filled states of the shell that it acts on and raises the empty ones, so these figures depend on its size.", "The shares of the highest filled and the lowest empty state are means over any states that are degenerate with them. Those within 0.3 eV can differ, since a flatter band nearby can outweigh that state.", "The rest of the states lies in shells that aren't named, such as most elements' outer s, or in no orbital, as between the atoms. Most metals' empty p shells aren't projected on, so their neighbours' counts and shares take in part of that weight.", "The d shell of La is wide enough to take in part of the neighbours' states, so its weight in the filled states can be too high.", "The f shell of La is empty in the free atom, so its count is mixed in from other states, and its weight in the filled states depends much on the projection.", "r²SCAN puts the empty f levels of La too low, so their share of the lowest empty states can be too high.", "The remaining notes are on the crystal's structure and ground state.", "A real form can lie above another if it is made at high pressure or temperature. DFT can also misrank two forms, as r²SCAN puts rutile above anatase, and hcp Co above bcc.", "In our tests on oxides, the gap in r²SCAN with a U missed measured ones by 0.5 eV on average, and was about as often too wide as too narrow.", "r²SCAN+U can choose the wrong magnetic order, or give one to a crystal that really has none."], "structure": {"cell": {"a": 5.596, "c": 13.454}, "sites": [["La", "6a", 0, 0, 0.25], ["Fe", "6b", 0, 0, 0], ["O", "18e", 0.4301, 0, 0.25]], "relaxed_in": "r²SCAN+U (U = 2.5 eV on Fe)", "starting_structure": "a measured one from the Crystallography Open Database"}, "values": {"filled_shells": {"La 5d": {"electrons_per_atom": 1.2, "centre_eV": -2.98, "lower_mark_eV": -5.2, "upper_mark_eV": -1.4}, "La 4f": {"electrons_per_atom": 0.2, "centre_eV": -2.15, "lower_mark_eV": -4.3, "upper_mark_eV": -1.0}, "Fe 3d": {"electrons_per_atom": 5.7, "centre_eV": -5.46, "lower_mark_eV": -6.6, "upper_mark_eV": -1.5}, "O 2p": {"electrons_per_atom": 5.0, "centre_eV": -2.53, "lower_mark_eV": -5.2, "upper_mark_eV": -0.9}}, "shares_within_0.3_eV_of_the_valence_band_top_percent": {"O 2p": 76, "Fe 3d": 18, "La 5d": 1, "La 4f": 1, "the rest": 3}, "shares_within_0.3_eV_of_the_conduction_band_bottom_percent": {"Fe 3d": 86, "O 2p": 8, "La 5d": 2, "La 4f": 2, "the rest": 1}, "shares_of_the_highest_filled_state_percent": {"O 2p": 78, "Fe 3d": 18, "La 5d": 1, "La 4f": 1, "the rest": 3}, "shares_of_the_lowest_empty_state_percent": {"Fe 3d": 85, "O 2p": 6, "La 5d": 5, "La 4f": 3, "the rest": 1}}, "ground_state": {"method": "r²SCAN+U", "program": "our DFT code", "energy_above_hull_meV_per_atom": 6, "magnetic_order": "antiferromagnetic"}, "notes_on_the_results": {"notes": ["The remaining notes are on the crystal's structure and ground state.", "The crystal lies 6 meV per atom above another structure of this formula, a measured one (COD 1561805) in space group Pnma."]}, "run_times": {"this_property": ["Our DFT code, r²SCAN+U single point with density of states (10 atoms, 6×6×6 k-mesh, 12×12×12 k-mesh for the density of states, spin-polarised): 24 s on 16 vCPUs (AMD EPYC)."]}}